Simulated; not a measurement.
{"film": "amorphous In–Ga–Zn oxide (In:Ga:Zn = 1:3:2)", "defect": "an oxygen vacancy", "method": "Plane-wave PAW DFT in VASP 6.6.1, with the potentials In_d, Ga_d_GW, Zn, O and H, at 450 eV, in a periodic amorphous cell of about 72 metal atoms, made self-consistent at the one k-point (¼, ¼, ¼). Each run begins with a rough one in PBEsol, which in a charged cell gives a BRMIX warning, as it starts from neutral atoms. Every run is a single point at a structure that r²SCAN relaxed in our DFT code, in a cell that a learned potential had quenched. A defect's structure is a minimum from a search about one site. It needn't be the lowest there, nor its charge the stable one. The cell has one defect for about 100 O, and a uniform background cancels any charge. Its O are matched to the perfect film's by the least movement, which also names any vacant site, and a distance from the defect is from the nearest of that site and its H. r²SCAN and LAK are meta-GGAs, and HSE06 is a screened hybrid. A quadrupole coupling, as NMR sees it, is C_Q = eQV_zz/h, where V_zz is the largest principal value in size of the electric field gradient at the nucleus, with the atoms at rest and no spin. η is that tensor's asymmetry, from 0 to 1, and near 1 the sign of C_Q means little. Q is 2.85783 for ²H, −25.58 for ¹⁷O, 772 for ¹¹⁵In, 107 for ⁷¹Ga and 122 for ⁶⁷Zn, in mb (Pyykkö, Mol. Phys. 116, 1328, 2018), the last good to 8%. The cores are frozen, so their polarisation is left out. The atoms described are any H, any hydroxyl's O, the nearest metal to any H on metal and, where electrons are trapped, the nearby metal or pair of metals whose spheres gain most s electrons in r²SCAN. Beside an H, those must also match the metals that hold the electrons in our DFT code. If that leaves no O or no metal, the most changed one is added, which is that within 4 Å whose 1s level the defect moves most, up or down. In, Ga and Zn count as bonded to O within 2.65, 2.35 and 2.5 Å, and to H within 2.45, 2.2 and 2.25, and H to O within 1.3.", "film's_making": "The film is modelled by 8 cubic, periodic and stoichiometric cells of 168 atoms, with no surface and no hydrogen of their own. A learned potential cooled each from a melt, at 10 K/ps from 1,900 to 700 K, at no pressure. r²SCAN relaxed the cells to zero pressure, though a cube keeps a shear stress of about 1 GPa, and aged them: it put a vacancy (neutral, and +2) or a proton at each O, or a hydride beside each metal atom, relaxed, undid that and relaxed again, and kept any form that was over 0.04 eV lower with no O–O or metal–metal bond. A wider search can still find lower ones. A sputtered or ALD film isn't made so, and its structure may differ.", "known_errors": "Against PySCF's r²SCAN with all electrons in 11 small molecules, the gradients at In, Ga and Zn were on average 10 to 12% too small with the usual potentials, and 2 to 4% with semicore ones, which free the next s and p shells. With either they were about 4% too small at O, and 3% too large at H. In four cells of amorphous InGaZnO₄, semicore potentials raised In's by 10%, Ga's by 9% and Zn's by 4%. No value here is corrected for that. In five defects' cells with the usual potentials, a cutoff of 600 eV or four k-points moved an element's in r²SCAN by under 1% on average. No larger cell was tried, and no second code has repeated a film.", "lab_check": "Against seven measured couplings of Zn, Ga and O in crystalline oxides and hydroxides, r²SCAN's median miss was 20%, which misses our bar of 15%, LAK's 20% and HSE06's 18%. r²SCAN's were 20 to 26% too small at three Ga, 43% at the one Zn, and up to 17% too large at three O. With semicore potentials, which we tried afterwards, its median miss was 18%. We found none at In or H, or in a film.", "series": "Quadrupole couplings: oxygen vacancies in amorphous In–Ga–Zn oxide (In:Ga:Zn = 1:3:2)", "cell": {"name": "cell 8, site 146", "atoms_with_no_defect": "In12 Ga36 Zn24 O96", "side_Å": 12.84, "film's_density_g/cm³": 5.48}, "charge": "+2", "metals_about_the_vacant_site_in_the_perfect_film": "In2GaZn", "atoms_within_4_Å_of_the_defect_or_described_below,_by_their_numbers_in_this_cell,_xyz_in_Å": "the vacant site: 0.00 0.00 0.00; O 111: 1.02 -1.78 0.35; Zn 48: 0.36 -1.57 -1.54; In 11: -2.22 0.22 0.52; In 9: 1.69 -0.19 1.54; O 109: 0.36 1.61 -1.96; O 131: -1.34 -0.46 2.27; O 110: -1.49 2.31 0.29; O 81: 2.67 0.75 -0.03; Ga 15: 0.06 2.87 -0.65; O 102: -0.71 -0.69 -2.87; O 89: -2.70 -1.56 -0.67; Ga 38: -1.31 1.06 -2.73; O 130: 1.37 1.51 2.56; O 86: -2.77 0.85 -1.59; Zn 54: 2.92 -0.10 -1.62; Ga 27: 0.27 -3.53 0.41; O 136: 1.97 -1.44 -2.77; Zn 61: -0.55 -2.28 2.95; O 156: 0.09 -3.52 -1.45; O 87: -1.26 -3.37 1.36", "nuclei": [{"nucleus": "¹⁷O of atom 110", "is": "the most changed O within 4 Å", "neighbours_(and_how_many_O_each_metal_has)": "Ga at 1.90 Å (4 O), Zn at 2.10 Å (4 O), In at 2.22 Å (5 O), In at 2.26 Å (6 O)", "from_the_defect_Å": 2.76, "in_the_perfect_film": "Ga at 1.93 Å (4 O), Zn at 2.01 Å (4 O), In at 2.18 Å (6 O), In at 2.20 Å (6 O)", "moved_from_there_Å": 0.2, "in_the_perfect_film_in_r²SCAN": {"C_Q_MHz": 2.62, "η": 0.63}, "C_Q_MHz": {"r²SCAN": 3.73, "LAK": 3.59, "HSE06": 3.84}, "η": {"r²SCAN": 0.51, "LAK": 0.48, "HSE06": 0.54}}, {"nucleus": "¹¹⁵In of atom 11", "is": "the most changed metal within 4 Å", "neighbours": "O at 2.03, 2.07, 2.19, 2.22 and 2.27 Å; nearest metal Ga at 3.05 Å", "from_the_defect_Å": 2.29, "in_the_perfect_film": "O at 2.08, 2.08, 2.20, 2.20, 2.22 and 2.42 Å; nearest metal Ga at 3.05 Å", "moved_from_there_Å": 0.15, "in_the_perfect_film_in_r²SCAN": {"C_Q_MHz": -109, "η": 0.81}, "C_Q_MHz": {"r²SCAN": -119, "LAK": -117, "HSE06": -127}, "η": {"r²SCAN": 0.46, "LAK": 0.48, "HSE06": 0.48}}], "other_atoms_within_4_Å": {"columns": "the atom (and its neighbours), its distance from the defect in Å, C_Q in MHz in the perfect film in r²SCAN, the same here in r²SCAN, LAK and HSE06, and η here in r²SCAN", "rows": ["O 111 (InGaZn, was In2Ga) 2.08 4.88 4.74 4.40 4.95 0.51", "Zn 48 (4 O) 2.23 23.3 -21.6 -21.8 -22.9 0.28", "In 9 (4 O, was 5 O) 2.30 256 262 259 277 0.95", "O 109 (InGa2) 2.57 5.78 4.21 4.00 4.31 0.36", "O 131 (InGaZn) 2.68 4.36 4.93 4.60 5.17 0.60", "O 81 (InZn2) 2.77 -2.57 3.24 2.90 3.40 0.81", "Ga 15 (4 O) 2.95 -26.6 43.1 43.3 44.2 0.54", "O 102 (InGaZn) 3.04 2.90 3.84 3.64 4.00 0.40", "O 89 (In2Ga) 3.19 3.97 4.30 4.05 4.52 0.29", "Ga 38 (4 O, was 5 O) 3.21 10.5 12.2 12.2 12.6 0.39", "O 130 (InZn2) 3.27 5.56 5.98 5.50 6.21 0.50", "O 86 (InGa2Zn) 3.31 2.96 2.44 2.32 2.56 0.75", "Zn 54 (3 O) 3.34 46.1 46.0 46.6 47.0 0.84", "Ga 27 (4 O) 3.56 -14.5 -17.7 -17.6 -18.5 0.97", "O 136 (InGaZn2) 3.69 3.42 3.21 3.03 3.32 0.41", "Zn 61 (5 O) 3.77 28.1 25.1 25.8 25.2 0.18", "O 156 (Ga2Zn2, was Ga2Zn) 3.80 2.83 1.65 1.58 1.71 0.83", "O 87 (InGaZn2) 3.84 -2.51 -2.59 -2.58 -2.69 0.64"]}, "run_times": ["r²SCAN ground state, with core levels and field gradients, in VASP, 2 runs (167 to 168 atoms): 898 to 935 s each on 16 vCPUs (AMD EPYC, Intel Xeon).", "LAK ground state, with core levels and field gradients, in VASP (167 atoms): 727 s on 16 vCPUs (Intel Xeon).", "HSE06 ground state, with core levels and field gradients, in VASP (167 atoms): 2,564 s on 16 vCPUs (Intel Xeon)."]}